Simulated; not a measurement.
{"formula": "NiPt9Al2", "space_group": "P4/mmm", "property": "magnetic ground state among collinear orders", "method": {"name": "r²SCAN", "program": "dft", "known_error": "On metals of V to Ni other than oxides and halides in our tests, it told rightly whether a magnet has a net moment or is an antiferromagnet in 82 of 96, made strong magnets' net moments 14% too large on average, and gave moments to 13 of 22 that have no magnetic order. Its competing phases and elements may have used any of our builds. Put on one zero, their energies agreed within 0.13 meV per atom in nine of ten, but about one magnetic run in fifty ended in another state."}, "notes": ["The moments are spins alone, and a site's is that within a sphere whose radius is about 0.4 of its atom's shortest bond.", "A label such as Pt1 counts that element's sites, in the structure's order.", "The values with spin–orbit coupling rest on a further run, with no atom moved and the spins started along c. All the others leave it out.", "Moments that are too large can reverse the polarisation's sign, as they do in iron.", "In our tests r²SCAN made most magnetic metals' net moments too large, a few by over half. A weak moment can be several times too large, and even a large one may not be real."], "caution": "Some of these results are doubtful; see the notes after them.", "structure": {"cell": {"a": 3.879, "c": 11.643}, "sites": [["Ni", "1a", 0, 0, 0], ["Pt", "1c", 0.5, 0.5, 0], ["Pt", "2e", 0, 0.5, 0.5], ["Pt", "2h", 0.5, 0.5, 0.3332], ["Pt", "4i", 0, 0.5, 0.1658], ["Al", "2g", 0, 0, 0.3306]], "relaxed_in": "r²SCAN", "starting_structure": "a calculated one from the Alexandria database"}, "values": {"magnetic_order": "ferromagnetic", "kind_of_order_is_decided_in_this_method": false, "net_moment_μB_per_formula_unit": 1.91, "magnetisation_T": 0.13, "site_moments_μB": {"Ni": 1.08, "Pt1": 0.14, "Pt2": 0.05, "Pt3": 0.07, "Pt4": 0.13}, "spin_polarisation_at_fermi_level_percent": -11, "with_spin_orbit": {"sizes_of_spin_moments_μB": {"Ni": 1.06}, "net_spin_moment_μB_per_formula_unit": 1.85}, "without_it_on_the_same_k_points": {"sizes_of_spin_moments_μB": {"Ni": 1.06}, "net_spin_moment_μB_per_formula_unit": 1.93}, "list_of_orders_from_another_structure_or_filling": [{"order": "spins opposed in half of the Ni–Ni pairs at 3.88 Å and none at 11.63 Å", "energy_meV_per_magnetic_atom": -43}, {"order": "spins opposed in half of the Ni–Ni pairs at 3.88 Å and all at 11.63 Å", "energy_meV_per_magnetic_atom": -40}, {"order": "spins opposed in all of the Ni–Ni pairs at 3.88 Å and all at 11.63 Å", "energy_meV_per_magnetic_atom": -26}, {"order": "spins opposed in all of the Ni–Ni pairs at 3.88 Å and none at 11.63 Å", "energy_meV_per_magnetic_atom": -23}, {"order": "parallel spins", "energy_meV_per_magnetic_atom": 0}]}, "ground_state": {"method": "r²SCAN", "program": "dft", "energy_above_hull_meV_per_atom": 33}, "notes_on_the_results": {"notes": ["By their coarse meshes of k-points, the list's energies can be several meV off.", "The polarisation is averaged over about 0.1 eV, and is negative since it favours the minority spin.", "The magnetic order is undecided, since the lowest states are too close to rank with confidence. One of them has opposed spins and no net moment, and the values are for another.", "This is the lowest state found from seven collinear starts. The list's distances and energies, per Ni, are from rougher runs with fewer k-points, on the structure to which parallel spins first relaxed. With the two compared states relaxed and with the full k-points, the best other state lies 1.8 meV per Ni higher. The list leaves out further states, from +2.0 up.", "Parallel spins gain 42 meV per Ni by a distortion that changes the crystal's symmetry, to which an opposed order led, and the comparison allows for that.", "A distortion to a lower symmetry shifts atoms by up to 0.02 Å, which is averaged out in the structure that is given.", "The list is from before parallel spins gained 42 meV per Ni, so its differences hold much of that gain, and aren't couplings of the spins."]}}